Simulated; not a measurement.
{"formula": "ZnIn5Ga", "space_group": "C2/c", "property": "electric field gradients and quadrupole couplings", "method": {"name": "r²SCAN", "program": "dft", "known_error": "In our tests on 74 crystals, 83 quadrupole couplings of various elements lay typically 10% from the measured ones, and within 25% four times in five, though small ones can be far off."}, "notes": ["The gradients are for atoms at rest. Vzz is the tensor's principal value of largest size. A coupling is the size of eQVzz/h, for the isotope's tabulated quadrupole moment Q (Stone, IAEA, INDC(NDS)-0833, 2021). A site's number counts its element's sites in the structure's order.", "Spin–orbit coupling is left out, which can move the gradients at and beside In. In our tests it moved some heavy elements' by next to nothing, and Bi's in Bi₂Se₃ by over half."], "caution": "Some of these results are doubtful; see the notes after them.", "structure": {"cell": {"a": 9.07, "b": 7.097, "c": 10.657, "beta": 101.47}, "sites": [["Zn", "4e", 0, 0.032, 0.25], ["In", "4e", 0, 0.638, 0.25], ["In", "8f", 0.1491, 0.3802, 0.0598], ["In", "8f", 0.2227, 0.3032, 0.3557], ["Ga", "4a", 0, 0, 0]], "relaxed_in": "r²SCAN", "starting_structure": "a calculated one from the Alexandria database"}, "values": {"sites": {"Zn": {"Vzz_1e21_V_per_m2": 3.03, "asymmetry": 0.72, "isotope": "67Zn", "quadrupole_coupling_size_MHz": 8.94, "highest_NQR_line_MHz": 2.48}, "In1": {"Vzz_1e21_V_per_m2": 4.68, "asymmetry": 0.92, "isotope": "115In", "quadrupole_coupling_size_MHz": 87.4, "highest_NQR_line_MHz": 13.5}, "In2": {"Vzz_1e21_V_per_m2": -5.54, "asymmetry": 0.68, "isotope": "115In", "quadrupole_coupling_size_MHz": 103, "highest_NQR_line_MHz": 16.6}, "In3": {"Vzz_1e21_V_per_m2": -5.41, "asymmetry": 0.52, "isotope": "115In", "quadrupole_coupling_size_MHz": 101, "highest_NQR_line_MHz": 16.5}, "Ga": {"Vzz_1e21_V_per_m2": -5.47, "asymmetry": 0.28, "Vzz_axis": "at 17° to its shortest bond (to Zn)", "isotope": "69Ga", "quadrupole_coupling_size_MHz": 22.6, "highest_NQR_line_MHz": 11.5}}}, "ground_state": {"method": "r²SCAN", "program": "dft", "energy_above_hull_meV_per_atom": 75, "magnetic_order": "none"}, "notes_on_the_results": {"notes": ["By Löwdin's projections, Ga's p orbital along the axis of Vzz holds 0.86 electrons, and the two across it 0.61 each on average. These counts move charge from anions to cations, so they compare only between sites with like neighbours, and to about 0.03 electron. In our tests such counts followed large changes of a gradient, but not always those of about 10%.", "At Zn, In1, In2 and In3, a coarser mesh of k-points may change the gradient by up to a quarter, or by 0.04 × 10²¹ V/m² where it is small.", "Where the asymmetry is near 1, Vzz's sign and axis say little."]}, "run_times": {"this_property": ["r²SCAN single point with electric field gradients, 2 runs (14 atoms): 10 s (288 k-points) and 46 s (605 k-points) on 16 vCPUs.", "r²SCAN single point (14 atoms, 300 k-points): 35 s on 16 vCPUs (Intel Xeon).", "Together these used 24 vCPU-minutes."]}}